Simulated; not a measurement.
{"formula": "AgInTiTe3", "space_group": "P2_1/m", "property": "plasma frequency and Fermi velocity", "method": {"name": "r²SCAN+rVV10", "program": "The DFT code and BoltzTraP2 26.3.1", "known_error": "In our tests on 28 metals, its plasma frequencies missed the measured ones by 13% in the median and were mostly too high, most of all in the magnets Fe and FeSn, at 1.7 and 2.6 times the measured."}, "notes": ["BoltzTraP2 interpolated the bands from 1296 irreducible k-points. The sums over the Fermi surface are at 300 K, without spin–orbit coupling. The plasma frequency is Drude's, unscreened. All electrons are taken to have one mean free path λ, which isn't calculated. Correlations that make electrons heavier are left out.", "The remaining notes are on the crystal's structure and ground state.", "r²SCAN+rVV10 puts Cu's and Ag's filled d levels too high, so such a compound's gap is typically 0.6 to 1.1 eV too narrow, and can close."], "caution": "Some of these results are doubtful; see the notes after them.", "values": {"plasma_frequency_eV": 0.42, "rms_fermi_velocity_1e5_m_per_s": 1.6, "resistivity_times_mean_free_path_1e-16_ohm_m2": 510, "lowest_plasma_frequency_eV": 0.29, "highest_plasma_frequency_eV": 0.58, "resistivity_times_mean_free_path_along_best_axis_1e-16_ohm_m2": 296, "resistivity_times_mean_free_path_along_worst_axis_1e-16_ohm_m2": 924}, "structure": {"cell": {"a": 8.389, "b": 4.023, "c": 10.199, "beta": 108.9}, "sites": [["Ag", "2e", 0.0719, 0.25, 0.1007], ["In", "2e", 0.2557, 0.25, 0.776], ["Ti", "2e", 0.7022, 0.25, 0.6718], ["Te", "2e", 0.0851, 0.25, 0.3705], ["Te", "2e", 0.55, 0.25, 0.3764], ["Te", "2e", 0.7138, 0.25, 0.9428]], "relaxed_in": "r²SCAN+rVV10", "starting_structure": "a calculated one from the Alexandria database"}, "ground_state": {"method": "r²SCAN+rVV10", "program": "dft", "energy_above_hull_meV_per_atom": 88, "magnetic_order": "none"}, "notes_on_the_results": {"notes": ["The plasma frequency is 0.58 eV along b, 0.35 at 3° from the normal to the ab plane and 0.29 at 3° from a, with a root mean square of 0.42. On their own k-mesh, these sums have 0.073 states per eV and atom at the Fermi level.", "The resistivity times λ is 296 × 10⁻¹⁶ Ω m² along b, 704 at 13° from the normal to the ab plane and 924 at 13° from a, with a harmonic mean of 510.", "In this method it has few carriers, whose number rests on a slight overlap of the bands, so these figures are only rough."]}, "run_times": {"this_property": ["r²SCAN+rVV10 single point with band energies, 7 runs (12 atoms, 140 k-points): from 15 s (bands at 72 k-points) to 72 s (bands at 1,296 k-points) on 16 vCPUs (AMD EPYC), summing to 3.4 min.", "BoltzTraP2, band interpolation and Boltzmann transport, 4 runs (12 atoms, 6 bands): from 3 s (72 irreducible k-points) to 10 s (1,296 irreducible k-points) on 4 vCPUs (AMD EPYC), summing to 20 s.", "Together these used 56 vCPU-minutes."]}}